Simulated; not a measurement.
{"formula": "MgTa2B6", "space_group": "P6/mmm", "property": "electric field gradients and quadrupole couplings", "method": {"name": "r²SCAN", "program": "dft", "known_error": "In our tests on 74 crystals, 83 quadrupole couplings of various elements lay typically 10% from the measured ones, and within 25% four times in five, though small ones can be far off."}, "notes": ["The gradients are for atoms at rest. Vzz is the tensor's principal value of largest size. A coupling is the size of eQVzz/h, for the isotope's tabulated quadrupole moment Q (Stone, IAEA, INDC(NDS)-0833, 2021).", "Spin–orbit coupling is left out, which can move the gradients at and beside Ta. In our tests it moved some heavy elements' by next to nothing, and Bi's in Bi₂Se₃ by over half."], "caution": "Some of these results are doubtful; see the notes after them.", "structure": {"cell": {"a": 5.313, "c": 3.341}, "sites": [["Mg", "1a", 0, 0, 0], ["Ta", "2c", "1/3", "2/3", 0], ["B", "6k", 0.3321, 0, 0.5]], "relaxed_in": "r²SCAN", "starting_structure": "a calculated one from the Alexandria database"}, "values": {"sites": {"Mg": {"Vzz_1e21_V_per_m2": 0.28, "asymmetry": 0.0, "isotope": "25Mg", "quadrupole_coupling_size_MHz": 1.34, "highest_NQR_line_MHz": 0.401}, "Ta": {"Vzz_1e21_V_per_m2": 11.4, "asymmetry": 0.0, "isotope": "181Ta", "quadrupole_coupling_size_MHz": 875, "highest_NQR_line_MHz": 188}, "B": {"Vzz_1e21_V_per_m2": 0.32, "asymmetry": 0.17, "Vzz_axis": "along c", "isotope": "11B", "quadrupole_coupling_size_MHz": 0.313, "highest_NQR_line_MHz": 0.157}}}, "ground_state": {"method": "r²SCAN", "program": "dft", "energy_above_hull_meV_per_atom": 55, "magnetic_order": "none"}, "notes_on_the_results": {"notes": ["By Löwdin's projections, B's p orbital along the axis of Vzz holds 0.96 electrons, and the two across it 0.89 each on average. These counts move charge from anions to cations, so they compare only between sites with like neighbours, and to about 0.03 electron. In our tests an imbalance of under 0.2 electron followed the gradient poorly.", "At Mg and Ta, a coarser mesh of k-points may change the gradient by up to a quarter, or by 0.04 × 10²¹ V/m² where it is small.", "The remaining notes are on the crystal's structure and ground state.", "The crystal lies 55 meV per atom above another structure of this formula, one from our own calculations in space group R-3m."]}, "run_times": {"this_property": ["r²SCAN single point with electric field gradients (9 atoms, 6,144 k-points): 7 s on 16 vCPUs (AMD EPYC).", "r²SCAN single point with electric field gradients (9 atoms, 2,736 k-points): 14 s on 4 vCPUs (AMD EPYC).", "r²SCAN single point (9 atoms, 1,500 k-points): 12 s on 4 vCPUs (AMD EPYC).", "Together these used 3.6 vCPU-minutes."]}}